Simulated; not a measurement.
{"formula": "In3HfF9", "space_group": "Cc", "property": "spontaneous polarisation and its reversal", "method": {"name": "r²SCAN, by the Berry phase along a path from a relaxed non-polar structure, at 0 K", "program": "The DFT code, with our own scripts for that structure, the path, the branch and the barrier", "known_error": "In our tests on 22 ferroelectric phases, the polarisation at 0 K was typically 28% from the one measured at finite temperature and usually too high, by half or more in all five with barriers under 5 meV per atom. At worst it was 6.6 times the measured one in SrBi₂Ta₂O₉ and 3.5 times in Sn₂P₂S₆, or 1.9 and 2.3 times other published values, which we took up only after seeing those misses. No measurement tests the barrier or the field."}, "notes": ["The polarisation by this route is the change from the reference, a non-polar structure halfway to the reversed crystal, on the one branch that the Berry phase follows over 8 points of a path from there to the crystal, which are interpolated and not relaxed. It is the charge that this route carries, and one that moves other atoms, or turns whole molecules, can give another size or the opposite sign.", "The components add as vectors along the cell's oblique axes, and so aren't projections.", "The reference was relaxed with its symmetry held, and is given with its own axes, origin and order of sites.", "The reference is the top of the path. Another route could be easier.", "Of six far references that were found, DFT was given only the one that a learned potential, PET-OMat, chose after relaxing each itself. No value here is the potential's.", "References were sought only in the crystal's primitive cell. An antipolar order that needs a larger cell wasn't tried, and could lie far lower, even below the crystal.", "The values leave out spin–orbit coupling.", "The remaining notes are on the crystal's structure and ground state.", "The gap of a halide in r²SCAN is typically 25 to 35% too narrow, by our tests."], "caution": "Some of these results are doubtful; see the notes after them.", "values": {"spontaneous_polarisation_μC_per_cm2": null, "switching_barrier_upper_bound_meV_per_atom": 51.4, "polar_well_depth_upper_bound_meV_per_atom": 51.4, "ideal_switching_field_upper_bound_MV_per_cm": null, "polarisation_by_this_route_μC_per_cm2": 1.5, "its_components_along_the_axes_μC_per_cm2": {"a": 0.8, "c": -1.1}, "quanta_between_branches_μC_per_cm2": {"a": 47.0, "c": 35.1}, "shifts_along_the_polarisation_Å": {"In1": 0.01, "In2": -0.62, "In3": 0.04, "Hf": 0.14, "F1": -0.03, "F2": -0.28, "F3": -0.1, "F4": 0.07, "F5": 0.22, "F6": -0.03, "F7": 0.23, "F8": 0.0, "F9": -0.08}, "reference_band_gap_eV": 1.27, "reference_energy_above_the_crystal_meV_per_atom": 51.4, "reference_structure": {"space_group": "C2/c", "cell": {"a": 15.132, "b": 7.147, "c": 10.426, "beta": 108.71}, "sites": [["In", "4e", 0, 0.6125, 0.25], ["In", "8f", 0.0705, 0.0984, 0.1963], ["Hf", "4c", 0.25, 0.25, 0], ["F", "4a", 0, 0, 0], ["F", "8f", 0.0716, 0.3859, 0.1704], ["F", "8f", 0.1515, 0.4402, 0.9415], ["F", "8f", 0.1797, 0.0808, 0.8435], ["F", "8f", 0.184, 0.119, 0.1177]]}}, "structure": {"cell": {"a": 14.493, "b": 6.651, "c": 10.814, "beta": 108.64}, "sites": [["In", "4a", 0, 0.0017, 0], ["In", "4a", 0.0205, 0.4122, 0.9563], ["In", "4a", 0.1367, 0.131, 0.3844], ["Hf", "4a", 0.3054, 0.3195, 0.1656], ["F", "4a", 0.0712, 0.0225, 0.7023], ["F", "4a", 0.0914, 0.4443, 0.3397], ["F", "4a", 0.1798, 0.4718, 0.1014], ["F", "4a", 0.2459, 0.1969, 0.2976], ["F", "4a", 0.2527, 0.1281, 0.0203], ["F", "4a", 0.3687, 0.49, 0.0627], ["F", "4a", 0.3745, 0.4899, 0.8113], ["F", "4a", 0.4107, 0.1217, 0.2461], ["F", "4a", 0.4668, 0.1856, 0.9983]], "relaxed_in": "r²SCAN", "starting_structure": "a calculated one from the Alexandria database"}, "ground_state": {"method": "r²SCAN", "program": "dft", "energy_above_hull_meV_per_atom": 68, "magnetic_order": "none"}, "notes_on_the_results": {"notes": ["The polarisation is given as this route's and not as the crystal's, since the route carries so little charge for its barrier that a field is unlikely to drive it.", "The shifts of the crystal's sites run from the reference to the crystal, and are measured from the mean of the F atoms. The largest shift in any direction is 0.73 Å, of In.", "No switching field is given, since the polarisation, as interpolated over 4 even steps, grows only slowly along part of the path, or falls there.", "The path has a gap at every point that was calculated.", "The search went on to far references, which take a large shear, or a shift of over 1.2 Å for some atom or 0.56 Å as a root mean square. Their paths' values are printed only for comparison, since a real crystal may well not switch by so long a route.", "A far one, in space group C2/c, lies 99.1 meV per atom above the crystal. Its unrelaxed path's barrier is 358 meV per atom, and it carries 35.0 μC/cm²."]}, "run_times": {"this_property": ["r²SCAN relaxation, 5 runs (26 atoms): from 9 s (30 k-points, 2 steps) to 34 s (30 k-points, 13 steps) on 16 vCPUs (AMD EPYC), summing to 1.8 min.", "r²SCAN single point (26 atoms, 72 k-points): 16 s on 16 vCPUs (AMD EPYC).", "r²SCAN single point with band energies, 6 runs (26 atoms): from 9 s (24 k-points, bands at 15 k-points) to 16 s (24 k-points, bands at 64 k-points) on 16 vCPUs (AMD EPYC), summing to 73 s.", "r²SCAN single point with Berry-phase polarisation, 18 runs (26 atoms, 48 k-points): 10 to 16 s each on 16 vCPUs, summing to 4.0 min.", "The learned potential PET-OMat, screening of polarisation-switching paths (26 atoms, 6 paths): 78 s on 4 vCPUs (AMD EPYC).", "Together these used 2.0 vCPU-hours."]}}